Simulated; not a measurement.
{"formula": "Mg4Ir2GeSi", "space_group": "P-6m2", "property": "electric field gradients and quadrupole couplings", "method": {"name": "r²SCAN", "program": "dft", "known_error": "These runs use's own PAW data, which differ from the ground state's."}, "notes": ["The gradients are for atoms at rest. Vzz is the tensor's principal value of largest size. A coupling is the size of eQVzz/h, for the isotope's tabulated quadrupole moment Q (Stone, IAEA, INDC(NDS)-0833, 2021). A site's number counts its element's sites in the structure's order.", "Spin–orbit coupling is left out, which can move the gradients at and beside Ir. In our tests it moved some heavy elements' by next to nothing, and Bi's in Bi₂Se₃ by over half."], "caution": "Some of these results are doubtful; see the notes after them.", "values": {"sites": {"Mg1": {"Vzz_1e21_V_per_m2": -0.34, "asymmetry": 0.0, "isotope": "25Mg", "quadrupole_coupling_size_MHz": 1.62, "highest_NQR_line_MHz": 0.486}, "Mg2": {"Vzz_1e21_V_per_m2": -0.45, "asymmetry": 0.0, "isotope": "25Mg", "quadrupole_coupling_size_MHz": 2.15, "highest_NQR_line_MHz": 0.644}, "Ir1": {"Vzz_1e21_V_per_m2": -7.18, "asymmetry": 0.0, "Vzz_axis": "along c", "isotope": "191Ir", "quadrupole_coupling_size_MHz": 142, "highest_NQR_line_MHz": 70.8}, "Ir2": {"Vzz_1e21_V_per_m2": -4.98, "asymmetry": 0.0, "Vzz_axis": "along c", "isotope": "191Ir", "quadrupole_coupling_size_MHz": 98.2, "highest_NQR_line_MHz": 49.1}, "Ge": {"Vzz_1e21_V_per_m2": 18.9, "asymmetry": 0.0, "isotope": "73Ge", "quadrupole_coupling_size_MHz": 89.4, "highest_NQR_line_MHz": 14.9}, "Si": {"Vzz_1e21_V_per_m2": 7.19, "asymmetry": 0.0}}}, "structure": {"cell": {"a": 4.219, "c": 8.79}, "sites": [["Mg", "2g", 0, 0, 0.3346], ["Mg", "2h", "1/3", "2/3", 0.1685], ["Ir", "1a", 0, 0, 0], ["Ir", "1d", "1/3", "2/3", 0.5], ["Ge", "1e", "2/3", "1/3", 0], ["Si", "1f", "2/3", "1/3", 0.5]], "relaxed_in": "r²SCAN", "starting_structure": "a calculated one from the Open Quantum Materials Database"}, "ground_state": {"method": "r²SCAN", "program": "dft", "energy_above_hull_meV_per_atom": 5, "magnetic_order": "none"}, "notes_on_the_results": {"notes": ["By Löwdin's projections in the DFT code, Ir1's d orbitals hold 8.45 electrons, and dxy + dx²−y² − (dxz + dyz)/2 − dz² is −0.13, with z along the axis of Vzz; Ir2's d orbitals hold 8.45 electrons, and dxy + dx²−y² − (dxz + dyz)/2 − dz² is −0.12, with z along the axis of Vzz. These counts move charge from anions to cations, so they compare only between sites with like neighbours, and to about 0.03 electron. A positive imbalance makes Vzz more positive, but uneven p orbitals, which aren't counted, often outweigh it.", "The gradient at Ir1 and Ir2 is less sure than the known error says.", "At Mg1, Mg2, Ge and Si, a coarser mesh of k-points may change the gradient by up to a quarter, or by 0.04 × 10²¹ V/m² where it is small."]}, "run_times": {"this_property": ["r²SCAN single point with electric field gradients (8 atoms, 3,610 k-points): 3.0 min on 4 vCPUs (Intel Xeon).", "r²SCAN single point with electric field gradients on a coarser k-mesh as a check (8 atoms, 1,800 k-points): 76 s on 4 vCPUs (Intel Xeon).", "r²SCAN single point (8 atoms, 864 k-points): 24 s on 4 vCPUs (AMD EPYC).", "Together these used 19 vCPU-minutes."]}}